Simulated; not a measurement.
{"formula": "Ba2NiCuIn6", "space_group": "R-3m", "property": "Bader charges", "method": {"name": "r²SCAN, with Bader's analysis of the density", "program": "our DFT code", "known_error": "In our tests on over 100 crystals, our DFT code's and VASP's mean charges of an element differed by 0.01 e in the median, and by about 0.3 e at most, in perchlorates, where our DFT code's match a calculation with all the electrons."}, "notes": ["A Bader charge is not an oxidation state: in a salt it's usually smaller, and in an alloy it also counts how the atoms share the space.", "Our own script averages the atoms' charges, and gives any maximum of the density on a bond between two like atoms of a non-metal or metalloid to those atoms.", "Electrons between the atoms, as in an electride, count as an atom's unless the density has a maximum there."], "structure": {"cell": {"a": 7.02, "c": 18.876}, "sites": [["Ba", "6c", 0, 0, 0.2083], ["Ni", "3a", 0, 0, 0], ["Cu", "3b", 0, 0, 0.5], ["In", "18h", 0.1437, 0.8563, 0.6095]], "relaxed_in": "r²SCAN", "starting_structure": "a calculated one from the Alexandria database"}, "values": {"mean_charges_e": {"Ba": 1.18, "Ni": -0.51, "Cu": -0.39, "In": -0.25}, "mean_basin_volumes_Å3": {"Ba": 30.2, "Ni": 16.4, "Cu": 19.4, "In": 28.7}}, "ground_state": {"method": "r²SCAN", "program": "our DFT code", "energy_above_hull_meV_per_atom": 122, "magnetic_order": "none"}, "run_times": {"this_property": ["Our DFT code, r²SCAN single point with Bader charges (10 atoms, 7×7×7 k-mesh): 24 s on 4 vCPUs (Intel Xeon)."]}}